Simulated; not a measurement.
{"formula": "C16H48Si8", "space_group": "P-1", "property": "band gap", "method": {"name": "HSE06, without phonons or spin–orbit coupling, but for the values that name the coupling", "program": "dft", "known_error": "In our tests on crystals of molecules or rare-gas atoms, HSE06's gap was 2 to 4.6 eV narrower than our G₀W₀'s and 3.8 narrower than one measured band gap, though 0.3 above one edge of absorption."}, "notes": ["HSE06's band edges were sought on its k-mesh, at points where the ground state's bands lie at or near their edges, and where its own levels pointed to a narrower gap. So a place that symmetry doesn't fix is usually taken from those bands, and is only rough.", "Coordinates of k are in the reciprocal axes of the conventional cell."], "caution": "The crystal's structure or ground state is in some doubt; see the notes after the results.", "values": {"band_gap_eV": 4.44, "gap_type": "indirect, but nearly direct", "valence_top_at": "zone-boundary point k = (0.5, 0, 0)", "conduction_bottom_at": "near k = (0.61, 0.26, 0.37)", "least_direct_gap_eV": 4.46, "least_direct_gap_at": "zone-boundary point k = (0.5, 0, 0)", "band_gap_with_spin_orbit_eV": 4.44}, "structure": {"cell": {"a": 9.007, "b": 9.068, "c": 9.638, "alpha": 78.5, "beta": 80.63, "gamma": 66.67}, "sites": [["Si", "2i", 0.0372, 0.139, 0.0622], ["Si", "2i", 0.022, 0.8839, 0.1618], ["Si", "2i", 0.189, 0.1238, 0.6613], ["Si", "2i", 0.2693, 0.6837, 0.2321], ["C", "2i", 0.1262, 0.1536, 0.4778], ["C", "2i", 0.1121, 0.6804, 0.855], ["C", "2i", 0.2424, 0.3024, 0.6691], ["C", "2i", 0.2458, 0.1431, 0.0589], ["C", "2i", 0.2496, 0.4806, 0.2673], ["C", "2i", 0.3256, 0.7201, 0.3983], ["C", "2i", 0.3748, 0.9321, 0.6867], ["C", "2i", 0.4409, 0.68, 0.0912], ["H", "2i", 0.0259, 0.2706, 0.4579], ["H", "2i", 0.135, 0.4151, 0.6654], ["H", "2i", 0.0879, 0.0591, 0.4604], ["H", "2i", 0.0838, 0.6872, 0.7473], ["H", "2i", 0.1065, 0.5674, 0.917], ["H", "2i", 0.2445, 0.2644, 0.0153], ["H", "2i", 0.2988, 0.2878, 0.7655], ["H", "2i", 0.1607, 0.4745, 0.3579], ["H", "2i", 0.2268, 0.1567, 0.3981], ["H", "2i", 0.2852, 0.1126, 0.166], ["H", "2i", 0.2324, 0.7258, 0.4873], ["H", "2i", 0.328, 0.3166, 0.5778], ["H", "2i", 0.2366, 0.6738, 0.8487], ["H", "2i", 0.2106, 0.456, 0.1757], ["H", "2i", 0.3366, 0.0581, -0.0069], ["H", "2i", 0.3471, 0.8331, 0.3808], ["H", "2i", 0.3534, 0.8284, 0.6658], ["H", "2i", 0.4114, 0.9043, 0.7945], ["H", "2i", 0.4463, 0.417, 0.8749], ["H", "2i", 0.3656, 0.3825, 0.2918], ["H", "2i", 0.421, 0.6593, 0.9892], ["H", "2i", 0.4599, 0.7942, 0.074], ["H", "2i", 0.4383, 0.621, 0.4297], ["H", "2i", 0.4774, -0.0567, 0.6131]], "relaxed_in": "r²SCAN+rVV10", "starting_structure": "a calculated one from the Materials Project"}, "ground_state": {"method": "r²SCAN+rVV10", "program": "dft", "energy_above_hull_meV_per_atom": 57, "band_gap_eV": 3.76, "magnetic_order": "none"}, "notes_on_the_results": {"notes": ["At their nearest, the two edges' k-points lie 0.28 Å⁻¹ apart.", "Spin–orbit coupling doesn't change the gap in r²SCAN on this structure, and so is taken not to change HSE06's.", "The remaining notes are on the crystal's structure and ground state.", "The crystal's relaxation moved far from the starting structure."]}, "run_times": {"this_property": ["HSE06 single point with band energies (72 atoms, 8 k-points, bands at 5 k-points): 2.1 min on 32 vCPUs (Intel Xeon).", "r²SCAN single point, 2 runs (72 atoms): 13 s (18 k-points) and 36 s (60 k-points) on 16 vCPUs (Intel Xeon).", "r²SCAN single point with band energies, 2 runs (72 atoms, 18 k-points): 46 s (bands at 96 k-points) and 50 s (bands at 68 k-points) on 16 vCPUs (Intel Xeon).", "r²SCAN+SOC single point with band energies (72 atoms, 18 k-points, with a search for the band edges over many further k-points): 40 s on 16 vCPUs (Intel Xeon).", "Together these used 1.9 vCPU-hours.", "Of these, the runs added for a study of the band edges with spin–orbit coupling (methods run: r²SCAN, r²SCAN+SOC) used 49 vCPU-minutes.", "A calculation may also rest on runs that weren't added for it."]}}